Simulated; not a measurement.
{"formula": "Ca2O(SO4)", "space_group": "C2/m", "property": "surface energy and band edges", "of": {"face": "(0 0 1)", "termination": "O, with OS at 1.33 Å beneath it as cut"}, "method": {"name": "r²SCAN on a slab, with HSE06 for the band edges that are marked so", "program": "dft", "known_error": "In our tests on ten faces, ionisation energies were on average 0.4 eV off in HSE06 and 0.8 in r²SCAN, and up to 1.1 and 1.7 too low (MgO), and seven faces' affinities 0.3 and 0.4 eV off on average, and up to 0.9 and 1.2; the surface energy is untested."}, "notes": ["The cut isn't flat, but goes round some atoms.", "The cut breaks 5.9 Ca–O (2.47 Å) bonds per nm², for the two new faces together.", "The slab is bare and stoichiometric. A learned potential (PET-OMat) chose its cut and starting positions, from which r²SCAN relaxed it, with its middle held. A reconstruction may have been missed.", "The remaining notes are on the crystal's structure and ground state.", "The gap in r²SCAN is typically 20 to 30% too narrow, by our tests."], "structure": {"cell": {"a": 12.158, "b": 5.533, "c": 6.926, "beta": 110.62}, "sites": [["Ca", "4i", 0.0076, 0, 0.7697], ["Ca", "4i", 0.3537, 0, 0.8845], ["S", "4i", 0.3147, 0, 0.3562], ["O", "4g", 0, 0.2495, 0], ["O", "4i", 0.1957, 0, 0.3654], ["O", "4i", 0.4019, 0, 0.5664], ["O", "8j", 0.1712, 0.2818, 0.7617]], "relaxed_in": "r²SCAN", "starting_structure": "a calculated one from the Open Quantum Materials Database", "slab": {"atoms": 96, "thickness_A": 19.4, "surface_cell": {"a": 6.68, "b": 10.29, "gamma": 101.8}}}, "values": {"surface_energy_J_per_m2": 0.24, "ionisation_energy_eV": 6.35, "electron_affinity_eV": 2.33, "ionisation_energy_hse06_eV": 7.08, "electron_affinity_hse06_eV": 2.09, "gap_at_face_eV": 4.02, "tensile_surface_stress_averaged_over_directions_N_per_m": 0.6, "outer_atoms_move_out_from_slab_middle_A": {"O": -0.34}}, "ground_state": {"method": "r²SCAN", "program": "dft", "energy_above_hull_meV_per_atom": 99, "magnetic_order": "none"}, "run_times": {"this_property": ["The learned potential PET-OMat, first guess at the structure, which DFT may not use (16 atoms): 11 s on 4 vCPUs (Intel Xeon).", "The learned potential PET-OMat, screening and relaxations of candidate slabs, 3 runs (at most 128 atoms): from 2.1 min (1 face) to 13 min (13 faces) on 16 vCPUs (AMD EPYC), summing to 21 min.", "r²SCAN relaxation in a fixed cell, 6 runs (cell with vacuum): from 22 s (32 atoms, 9 k-points, 6 steps) to 1.9 min (96 atoms, 6 k-points, 6 steps) on 16 vCPUs (Intel Xeon), summing to 5.5 min.", "r²SCAN single point, 7 runs: from 9 s (32 atoms, 24 k-points) to 59 s (96 atoms, 6 k-points, cell with vacuum) on 16 vCPUs (Intel Xeon), summing to 3.3 min.", "r²SCAN single point, 5 runs: from 19 s (16 atoms, 60 k-points) to 57 s (32 atoms, 6 k-points, cell with vacuum) on 4 vCPUs (Intel Xeon), summing to 3.3 min.", "r²SCAN single point with band energies, 3 runs (cell with vacuum): from 60 s (48 atoms, 12 k-points, bands at 22 k-points) to 2.9 min (96 atoms, 6 k-points, bands at 17 k-points) on 16 vCPUs (Intel Xeon), summing to 5.1 min.", "r²SCAN single point with band energies, 2 runs (16 atoms, bands at 1 k-point): 10 s (30 k-points) and 10 s (36 k-points) on 4 vCPUs (Intel Xeon).", "HSE06 single point with band energies (16 atoms, 30 k-points, bands at 1 k-point): 16 s on 16 vCPUs (Intel Xeon).", "HSE06 single point, 3 runs (cell with vacuum): from 39 s (32 atoms, 6 k-points) to 76 s (64 atoms, 4 k-points) on 16 vCPUs (Intel Xeon), summing to 3.2 min.", "Together these used 10 vCPU-hours.", "These runs were for 3 cuts of its faces together."]}}